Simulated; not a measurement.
{"formula": "Pd(NO3)2", "space_group": "P2_1/c", "property": "point defect", "of": {"defect": "Gd on Pd's site"}, "method": {"name": "HSE06 supercell at one k-point, with the atoms held where r²SCAN+rVV10 left them after a search in PBEsol, and corrected for its size, with the 4f electrons of Gd held in the core, as many as Gd³⁺ has", "program": "VASP 6.6.1, with our DFT code for the band gap and the permittivities, and pydefect 0.10.1 for the correction", "known_error": "This sort of defect wasn't checked systematically, but donors' levels deeper than 0.1 eV were 0.3 eV from measured ones on average, and anion vacancies' 0.5 eV; any level at which the 4f shell of Gd gains or loses an electron is missing, and so is any charge that needs one."}, "notes": ["Charges from +1 to −1 were calculated, in a supercell of 72 atoms whose images lie 10.1 Å apart. There, at one mean-value k-point, away from Γ, VASP relaxed nine defect structures with PBEsol, and then, with r²SCAN+rVV10, the best at each charge that the defect held. A relaxation stops, often at its first step in the second functional, once it is predicted to gain under 4 meV more in the first or 8 meV in the second, and that gain is counted. One that runs out of steps may have up to 50 meV left. The size correction (after Kumagai and Oba) uses a static permittivity of 3.7 to 6.5 by axis.", "The 4f electrons of Gd are held in the core, so any band edge, level or trapping that they would bring is left out.", "Only the nearest neighbours are listed, so longer bonds may be left out.", "In such a compound of Pd, HSE06's gap may be too wide as well as too narrow, and the levels' depths err with it.", "The remaining notes are on the crystal's structure and ground state.", "In our tests on compounds of Rh, Ir, Pd, Pt or Au with oxygen or a halogen, the gap in r²SCAN+rVV10 was typically 30 to 50% narrower than HSE06's, which may itself be too wide."], "caution": "Some of these results are doubtful; see the notes after them.", "values": {"host_band_gap_eV": 3.54, "stable_charges": [1, 0, -1], "transition_levels": [{"charges": "+1/0", "above_valence_band_eV": 1.99, "below_conduction_band_eV": 1.55}, {"charges": "0/-1", "above_valence_band_eV": 2.88, "below_conduction_band_eV": 0.66}]}, "structure": {"cell": {"a": 4.61, "b": 5.93, "c": 8.138, "beta": 108.53}, "sites": [["Pd", "2a", 0, 0, 0], ["N", "4e", 0.2939, 0.1848, 0.328], ["O", "4e", 0.031, 0.1935, 0.2099], ["O", "4e", 0.3315, 0.1919, 0.9614], ["O", "4e", 0.5015, 0.0684, 0.3171]], "relaxed_in": "r²SCAN+rVV10", "starting_structure": "a calculated one from the Materials Project"}, "ground_state": {"method": "r²SCAN+rVV10", "program": "our DFT code", "energy_above_hull_meV_per_atom": 0, "magnetic_order": "none"}, "notes_on_the_results": {"notes": ["VASP then ran HSE06 on three of the defect's structures and on the perfect cell, with the atoms held. Those are the states that were stable in r²SCAN or might become so, and the hybrid hasn't tested any other charge. The valence-band top is the perfect cell's highest level, moved by r²SCAN's step from its k-point to the true top, and the gap of 3.5 eV is HSE06's by our DFT code.", "As the Fermi level rises through the gap, the defect's charge goes from +1 to 0, then −1. (+1/0) lies 1.99 eV above the valence-band top and 1.55 eV below the conduction-band bottom. (0/−1) lies 2.88 eV above the valence-band top and 0.66 eV below the conduction-band bottom.", "Counting from the valence-band top, the study from r²SCAN+rVV10's energies, in the same gap, has (+1/0) at 1.92 eV; (0/−1) at 2.54 eV.", "At a charge of +1, it has 9 O at 2.26 to 2.70 Å and 1 N at 2.75 Å, where Pd had 5 O at 2.01 to 2.89 Å and 1 N at 2.80 Å, and lies 0.7 Å off the site, and 2 O atoms have moved 0.5 to 0.7 Å off their sites. At a charge of 0, with one unpaired electron and 69% of the atoms' spin on one N and one O, it has 8 O at 2.28 to 2.52 Å, where Pd had 4 O at 2.02 Å, and lies 1.1 Å off the site. At a charge of −1, it has 4 O at 1.99 to 2.37 Å, where Pd had 4 O at 2.02 Å (of which 2 O are now 2.51 to 2.54 Å away), and lies 1.2 Å off the site, and 2 O atoms have moved 0.9 to 1.0 Å off their sites.", "At a charge of −1, HSE06 leaves a force of 0.9 eV/Å, net of any in the perfect cell, on an atom, so that state might gain up to some tenths of an eV by relaxing."]}, "run_times": {"this_property": ["Our DFT code, r²SCAN single point (18 atoms, 54 k-points): 7 s on 4 vCPUs (AMD EPYC).", "Our DFT code, r²SCAN single point (18 atoms, 200 k-points): 8 s on 16 vCPUs (AMD EPYC).", "Our DFT code, r²SCAN single point with band energies (18 atoms, 54 k-points, bands at 101 k-points): 7 s on 16 vCPUs (AMD EPYC).", "Our DFT code, r²SCAN single point with band energies, 2 runs (18 atoms): 6 s (54 k-points, bands at 11 k-points) and 11 s (96 k-points, bands at 4 k-points) on 4 vCPUs (AMD EPYC).", "Our DFT code, HSE06 single point with band energies (18 atoms, 54 k-points, bands at 1 k-point): 55 s on 16 vCPUs (AMD EPYC).", "Our DFT code, r²SCAN DFPT Γ-point phonons, permittivity and Born charges with their ground state (18 atoms, 72 k-points, further k-points of its own for the field's response): 49 s on 16 vCPUs (AMD EPYC).", "pydefect, finite-size charge corrections, 14 runs: 2 to 4 s each on 4 vCPUs (AMD EPYC), summing to 34 s.", "Its runs, timed or not, include those on the perfect crystal, and the semilocal search for the defect's structures."]}}